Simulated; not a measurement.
{"formula": "BaIn2Se4", "space_group": "Fddd", "property": "Bader charges", "method": {"name": "r²SCAN+rVV10, with Bader's analysis of the density", "program": "our DFT code", "known_error": "In our tests on over 100 crystals, our DFT code's and VASP's mean charges of an element differed by 0.01 e in the median, and by about 0.3 e at most, in perchlorates, where our DFT code's match a calculation with all the electrons."}, "notes": ["A Bader charge is not an oxidation state: in a salt it's usually smaller, and in an alloy it also counts how the atoms share the space.", "Our own script averages the atoms' charges, and gives any maximum of the density on a bond between two like atoms of a non-metal or metalloid to those atoms.", "The remaining notes are on the crystal's structure and ground state.", "The gap in r²SCAN+rVV10 is typically 20 to 30% too narrow, by our tests."], "values": {"mean_charges_e": {"Ba": 1.5, "In": 1.14, "Se": -0.95}, "mean_basin_volumes_Å3": {"Ba": 27.8, "In": 20.3, "Se": 36.5}}, "structure": {"origin_choice": 2, "cell": {"a": 13.639, "b": 22.529, "c": 22.768}, "sites": [["Ba", "8a", 0.125, 0.125, 0.125], ["Ba", "8b", 0.125, 0.125, 0.625], ["Ba", "16g", 0.125, 0.125, 0.3726], ["In", "32h", 0.0868, 0.3043, 0.2498], ["In", "32h", 0.1245, 0.2613, 0.7507], ["Se", "32h", 0.001, 0.25, 0.3372], ["Se", "32h", 0.0014, 0.2504, 0.6633], ["Se", "32h", 0.0043, 0.0927, 0.2488], ["Se", "32h", 0.0166, 0.0853, 0.7512]], "relaxed_in": "r²SCAN+rVV10", "starting_structure": "a calculated one from the Materials Project"}, "ground_state": {"method": "r²SCAN+rVV10", "program": "our DFT code", "energy_above_hull_meV_per_atom": 0, "magnetic_order": "none"}, "run_times": {"this_property": ["Our DFT code, r²SCAN+rVV10 single point with Bader charges (56 atoms, 3×3×3 k-mesh): 1.7 min on 16 vCPUs (AMD EPYC)."]}}